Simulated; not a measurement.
{"formula": "SrMnAs2", "space_group": "P4/nmm", "property": "relaxed structure and formation energy", "method": {"name": "r²SCAN", "program": "dft", "known_error": "On magnetic metals in our tests, it missed measured formation enthalpies by 0.08 eV per atom and volumes by 2% on average. Its competing phases and elements may have used any of our builds. Put on one zero, their energies agreed within 0.13 meV per atom in nine of ten, but about one magnetic run in fifty ended in another state."}, "notes": ["A learned potential took the relaxation's first steps, and DFT finished it. No distortion of lower symmetry was looked for, except any that an order of spins or orbitals brings, so the crystal may be unstable against one.", "The hull is built from a list of measured and predicted phases of these elements, in the same method. Most of those were relaxed by a learned potential and then loosely by DFT, which in a few left the potential's cell as it was.", "In our tests the cohesive energies of 22 transition metals missed by 0.4 eV per atom on average, and a compound carries its elements' errors in proportion.", "The states at the Fermi level are averaged over about 0.1 eV.", "A label such as As1 counts that element's sites, in the structure's order.", "r²SCAN can give a metal moments that are too large, or that the real one lacks, and can choose the wrong order."], "values": {"formation_energy_eV_per_atom": -0.904, "energy_above_hull_meV_per_atom": 35, "cohesive_energy_eV_per_atom": 3.6, "band_gap_eV": 0.0, "states_at_fermi_level_per_eV_per_atom": 0.17, "unenhanced_sommerfeld_coefficient_mJ_per_K2_per_mol_of_atoms": 0.4, "density_g_per_cm3": 5.24, "volume_Å3_per_atom": 23.17, "magnetic_order": "antiferromagnetic", "kind_of_order_is_decided_in_this_method": true, "net_moment_μB_per_formula_unit": 0.0, "dimensions_of_bonding": 3, "is_polar": false, "nearest_neighbours_Å": {"Mn–As": 2.54, "As–As": 2.87, "Sr–As": 3.2}, "neighbours": {"Sr": "8 As (4 at 3.20 and 4 at 3.29 Å)", "Mn": "4 As at 2.54 Å and 4 Mn at 2.87 Å [MnAs₄ tetrahedron]", "As1": "4 As at 2.87 Å and 4 Sr at 3.20 Å", "As2": "4 Mn at 2.54 Å and 4 Sr at 3.29 Å"}, "shortest_distances_of_other_pairs_Å": {"Sr–Mn": 3.74}, "lowest_mixture_of_other_formulas": [{"formula": "SrMn2As2", "space_group": "P-3m1", "share_of_atoms": 0.625, "formation_energy_eV_per_atom": -0.929, "structure_is_from": "the Materials Project"}, {"formula": "SrAs3", "space_group": "C2/m", "share_of_atoms": 0.2, "formation_energy_eV_per_atom": -0.731, "structure_is_from": "the Materials Project"}, {"formula": "Sr3As4", "space_group": "Fdd2", "share_of_atoms": 0.175, "formation_energy_eV_per_atom": -1.151, "structure_is_from": "the Materials Project"}], "energy_above_that_mixture_meV_per_atom": 24}, "structure": {"origin_choice": 2, "cell": {"a": 4.062, "c": 11.234}, "sites": [["Sr", "2c", 0.25, 0.25, 0.2795], ["Mn", "2a", 0.75, 0.25, 0], ["As", "2b", 0.75, 0.25, 0.5], ["As", "2c", 0.25, 0.25, 0.8637]], "relaxed_in": "r²SCAN", "before_relaxation": {"source": "a calculated one from the Alexandria database", "space_group": "P4/nmm", "origin_choice": 2, "cell": {"a": 3.906, "c": 11.251}, "sites": [["Sr", "2c", 0.25, 0.25, 0.2722], ["Mn", "2a", 0.75, 0.25, 0], ["As", "2b", 0.75, 0.25, 0.5], ["As", "2c", 0.25, 0.25, 0.8715]]}}, "notes_on_the_results": {"notes": ["Through its 8 As, Sr shares faces with 4 Sr, edges with 4 Sr and 4 Mn, and corners with 4 Sr and 8 Mn. Through its 4 As, Mn shares edges with 4 Sr and 4 Mn, and corners with 8 Sr and 4 Mn (Mn–As–Mn 106°).", "The formation energy is relative to fcc Sr (ferromagnetic in r²SCAN, unlike the real metal; the moments lower that metal by about 8 meV per Sr atom), antiferromagnetic δ-Mn (lower in r²SCAN than its usual form) and black As (not its usual form).", "The crystal lies 35 meV per atom above another structure of this formula, one from our own calculations in space group Imm2. That structure has a formation energy of −0.939 eV per atom and 23.4 Å³ per atom, and is listed with 8 atoms in its primitive cell. On its own mesh of k-points, that structure's gap is 0.2 eV in r²SCAN (a full calculation may find another magnetic order, and a gap that differs by about 1 eV).", "It has no gap, as the valence and conduction bands overlap, by at least 0.27 eV."]}, "run_times": {"relaxation_and_ground_state": ["The learned potential PET-OMat, first guess at the structure, which DFT may not use (8 atoms): 8 s on 4 vCPUs (AMD EPYC).", "r²SCAN single point, 5 runs (8 atoms, spin-polarised): from 12 s (50 k-points) to 51 s (432 k-points) on 4 vCPUs (AMD EPYC), summing to 2.2 min.", "r²SCAN single point, 7 runs (spin-polarised, light settings): from 9 s (16 atoms, 128 k-points) to 30 s (32 atoms, 64 k-points) on 16 vCPUs (AMD EPYC), summing to 1.7 min.", "r²SCAN relaxation, 2 runs (8 atoms, spin-polarised, 6 steps): 16 s (256 k-points) and 19 s (196 k-points) on 16 vCPUs (AMD EPYC).", "r²SCAN single point with band energies, 3 runs (8 atoms, 432 k-points, spin-polarised): from 19 s (bands at 25 k-points) to 42 s (bands at 382 k-points) on 16 vCPUs (AMD EPYC), summing to 87 s.", "r²SCAN single point with band energies (8 atoms, 432 k-points, bands at 11 k-points, spin-polarised): 54 s on 4 vCPUs (AMD EPYC).", "Together these used 73 vCPU-minutes."]}}